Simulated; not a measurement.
{"formula": "CrSO4·5H2O", "space_group": "P-1", "property": "magnetic ground state among collinear orders", "method": {"name": "r²SCAN+U+rVV10 (U = 1 eV on Cr)", "program": "dft", "known_error": "On oxides and halides with a U in our tests, it told rightly whether a magnet has a net moment or is an antiferromagnet in 158 of 184, missed measured ordered moments by 0.3 μB on average, and gave an order to 10 of 11 that really have none. Its competing phases and elements may have used one too. Put on one zero, their energies agreed within 0.13 meV per atom in nine of ten, but about one magnetic run in fifty ended in another state."}, "notes": ["The moments are spins alone, and a site's is that within a sphere whose radius is about 0.4 of its atom's shortest bond.", "A label such as Cr1 counts that element's sites, in the structure's order.", "In our tests on oxides, the gap in r²SCAN with a U missed measured ones by 0.5 eV on average, and was about as often too wide as too narrow."], "caution": "Some of these results are doubtful; see the notes after them.", "values": {"magnetic_order": "ferromagnetic", "kind_of_order_is_decided_in_this_method": false, "net_moment_μB_per_formula_unit": 4.0, "magnetisation_T": 0.26, "site_moments_μB": {"Cr1": 3.13, "Cr2": 3.16}, "list_of_orders": [{"order": "parallel spins", "energy_meV_per_magnetic_atom": 0}, {"order": "spins opposed in none of the Cr1–Cr2 pairs at 5.50 Å, none of the Cr1–Cr1 pairs at 6.02 Å and all at 6.08 Å", "energy_meV_per_magnetic_atom": 0.0}, {"order": "spins opposed in none of the Cr1–Cr2 pairs at 5.50 Å, all of the Cr1–Cr1 pairs at 6.02 Å and none at 6.08 Å", "energy_meV_per_magnetic_atom": 0.1}, {"order": "spins opposed in all of the Cr1–Cr2 pairs at 5.50 Å, all of the Cr1–Cr1 pairs at 6.02 Å and none at 6.08 Å", "energy_meV_per_magnetic_atom": 0.2}]}, "structure": {"cell": {"a": 6.025, "b": 6.084, "c": 10.613, "alpha": 77.09, "beta": 82.73, "gamma": 72.21}, "sites": [["Cr", "1a", 0, 0, 0], ["Cr", "1g", 0, 0.5, 0.5], ["H", "2i", 0.0968, 0.1746, 0.7076], ["H", "2i", 0.117, 0.3173, 0.1008], ["H", "2i", 0.1608, 0.6291, 0.8777], ["H", "2i", 0.2285, 0.7966, 0.5145], ["H", "2i", 0.2484, 0.6147, 0.6481], ["H", "2i", 0.2905, 0.9039, 0.3051], ["H", "2i", 0.3264, 0.1016, 0.3668], ["H", "2i", 0.3419, 0.1599, 0.6286], ["H", "2i", 0.3528, 0.1791, 0.8707], ["H", "2i", 0.4368, 0.895, 0.8898], ["S", "2i", 0.3777, 0.5123, 0.2152], ["O", "2i", 0.0175, 0.7351, 0.9102], ["O", "2i", 0.146, 0.6983, 0.5776], ["O", "2i", 0.1713, 0.1988, 0.621], ["O", "2i", 0.2048, 0.7479, 0.1895], ["O", "2i", 0.305, 0.0342, 0.9], ["O", "2i", 0.3371, 0.3909, 0.3494], ["O", "2i", 0.3641, 0.3702, 0.1216], ["O", "2i", 0.3631, 0.9302, 0.3754], ["O", "2i", 0.3834, 0.4547, 0.7989]], "relaxed_in": "r²SCAN+U+rVV10 (U = 1 eV on Cr)", "starting_structure": "a calculated one from the Materials Project"}, "ground_state": {"method": "r²SCAN+U+rVV10", "program": "dft", "energy_above_hull_meV_per_atom": 45}, "notes_on_the_results": {"notes": ["By their coarse meshes of k-points, the list's energies can be several meV off.", "The lowest orders that were compared lie within 1 meV per magnetic atom of each other, so in this method the crystal would order only below about 10 K, if at all, unless other pairs of spins couple more strongly.", "The magnetic order is undecided, since the lowest states are too close to rank with confidence. One of them has opposed spins and no net moment, and the values are for another.", "This is the lowest state found from 12 collinear starts. The list's distances and energies, per Cr, are from rougher runs with fewer k-points, on the structure relaxed from parallel spins. With the full k-points, and relaxed only where that promised a gain, the best other state lies within 0.1 meV per Cr of it. The list leaves out further states, from +0.1 up.", "The electrons with a U may settle in several states, and this is the lowest that a search found in this cell."]}}